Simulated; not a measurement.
{"formula": "Na4CdTeO6", "space_group": "C2", "property": "orbital make-up of the electronic states", "method": {"name": "r²SCAN, with Löwdin's projections of the states", "program": "our DFT code", "known_error": "In our tests on 61 crystals, our DFT code and VASP agreed within 0.05 eV on a centre and 1 point on a share nine times in ten, but another choice of orbitals often changes a share by 10 to 60% of itself, and typically moves a centre by 0.1 eV, or by 0.3 for an early metal's d and 0.7 for a metal's p."}, "notes": ["Our DFT code projects the states on free atoms' orbitals, made orthogonal by Löwdin's method, and our own script averages over energy, so counts and shares are approximate.", "A shell's centre is the mean energy of the middle 80% of its filled states, over all its element's atoms, and its marks are the means around their 10% and 90% points. Its count includes its share of the bonds, so a formally empty shell has one too.", "What a shell has below the lowest energy that is counted, as in the 2s bands of N, O and F, is left out, so its count can be short.", "In our tests against measurement (in arXiv:1505.05245 and arXiv:2007.11150), r²SCAN put the d states of Zn and Cd 1.6 to 3.2 eV too high.", "Energies are from the valence-band top, and states are counted down to −12 eV, or −17 for Cd 4d and Te 5s. A shell may have gaps between its marks, so its centre is a mean and needn't be a level. Weight in a distant band can pull a mark far out, and the centre too.", "The shares of the highest filled and the lowest empty state are means over any states that are degenerate with them. Those within 0.3 eV can differ, since a flatter band nearby can outweigh that state.", "These states are calculated without spin–orbit coupling, which would split Te 5p.", "The remaining notes are on the crystal's structure and ground state.", "The gap in r²SCAN is typically 20 to 30% too narrow, by our tests."], "caution": "Some of these results are doubtful; see the notes after them.", "structure": {"cell": {"a": 5.687, "b": 9.76, "c": 5.693, "beta": 110.36}, "sites": [["Na", "2a", 0, 0, 0], ["Na", "2a", 0, 0.3248, 0], ["Na", "2a", 0, 0.664, 0], ["Na", "2b", 0, 0.1632, 0.5], ["Cd", "2b", 0, 0.8305, 0.5], ["Te", "2b", 0, 0.496, 0.5], ["O", "4c", 0.2079, 0.6402, 0.715], ["O", "4c", 0.2105, 0.4934, 0.294], ["O", "4c", 0.2177, 0.3562, 0.7159]], "relaxed_in": "r²SCAN", "starting_structure": "a guess, made by putting other elements into another crystal's structure, and relaxing or resizing it with learned potentials"}, "values": {"filled_shells": {"Cd 4d": {"electrons_per_atom": 10.0, "centre_eV": -6.32, "lower_mark_eV": -6.6, "upper_mark_eV": -4.6}, "Te 5s": {"electrons_per_atom": 0.7, "centre_eV": -8.9, "lower_mark_eV": -9.0, "upper_mark_eV": -8.8}, "Te 5p": {"electrons_per_atom": 1.3, "centre_eV": -4.58, "lower_mark_eV": -5.8, "upper_mark_eV": -4.2}, "O 2p": {"electrons_per_atom": 5.2, "centre_eV": -1.9, "lower_mark_eV": -4.9, "upper_mark_eV": -0.3}}, "shares_within_0.3_eV_of_the_valence_band_top_percent": {"O 2p": 92, "Cd 4d": 6, "the rest": 2}, "shares_within_0.3_eV_of_the_conduction_band_bottom_percent": {"O 2p": 22, "Te 5s": 10, "the rest": 68}, "shares_of_the_highest_filled_state_percent": {"O 2p": 92, "Cd 4d": 7, "the rest": 1}, "shares_of_the_lowest_empty_state_percent": {"O 2p": 18, "Te 5s": 9, "the rest": 72}}, "ground_state": {"method": "r²SCAN", "program": "our DFT code", "energy_above_hull_meV_per_atom": 0, "magnetic_order": "none"}, "notes_on_the_results": {"notes": ["The rest of the states lies in shells that aren't named, such as most elements' outer s, or in no orbital, as between the atoms. At the conduction-band bottom it is so large that the named shells are a poor description. Most metals' empty p shells aren't projected on, so their neighbours' counts and shares take in part of that weight."]}, "run_times": {"this_property": ["Our DFT code, r²SCAN single point with density of states (12 atoms, 180 k-points, 1,584-point k-mesh for the density of states): 53 s on 16 vCPUs (Intel Xeon)."]}}